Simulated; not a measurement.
{"formula": "Pd3Cu2Al", "space_group": "Cmmm", "property": "relaxed structure and formation energy", "method": {"name": "r²SCAN", "program": "dft", "known_error": "On alloys and other crystals with few anions or none in our tests, it missed measured formation enthalpies by 0.05 eV per atom and volumes by 1.5% on average. Its competing phases and elements may have used any of our builds. Put on one zero, their energies agreed within 0.13 meV per atom in nine of ten, but about one magnetic run in fifty ended in another state."}, "notes": ["A learned potential took the relaxation's first steps, and DFT finished it. No distortion of lower symmetry was looked for, except any that an order of spins or orbitals brings, so the crystal may be unstable against one.", "The hull is built from a list of measured and predicted phases of these elements, in the same method. Most of those were relaxed by a learned potential and then loosely by DFT, which in a few left the potential's cell as it was.", "In our tests the cohesive energies of 22 transition metals missed by 0.4 eV per atom on average, and a compound carries its elements' errors in proportion.", "The states at the Fermi level are averaged over about 0.1 eV.", "A label such as Pd1 counts that element's sites, in the structure's order.", "The formation energy is relative to fcc Pd (ferromagnetic in r²SCAN, unlike the real metal; the moments lower that metal by about 10 meV per Pd atom), fcc Cu and fcc Al.", "Our list of phases has no other structure of this formula, so none was compared."], "values": {"formation_energy_eV_per_atom": -0.488, "energy_above_hull_meV_per_atom": 8, "cohesive_energy_eV_per_atom": 4.44, "band_gap_eV": 0.0, "states_at_fermi_level_per_eV_per_atom": 0.28, "unenhanced_sommerfeld_coefficient_mJ_per_K2_per_mol_of_atoms": 0.65, "density_g_per_cm3": 9.76, "volume_Å3_per_atom": 13.42, "magnetic_order": "none", "dimensions_of_bonding": 3, "is_polar": false, "nearest_neighbours_Å": {"Pd–Al": 2.54, "Pd–Cu": 2.58}, "neighbours": {"Pd1": "2 Al at 2.54 Å, 6 Cu (2 at 2.58 and 4 at 2.59 Å) and 6 Pd (2 at 2.94 and 4 at 3.04 Å)", "Pd2": "3 Al (2 at 2.58 and 1 at 2.60 Å), 5 Cu (1 at 2.59, 3 at 2.61 and 1 at 2.63 Å) and 6 Pd at 2.89 to 3.04 Å", "Cu1": "8 Pd (4 at 2.59 and 4 at 2.63 Å) and 6 Cu (2 at 2.94 and 4 at 3.01 Å)", "Cu2": "8 Pd (4 at 2.59 and 4 at 2.61 Å), 2 Cu at 2.94 Å and 4 Al at 2.98 Å", "Cu3": "8 Pd (2 at 2.58, 2 at 2.59 and 4 at 2.61 Å), 2 Al at 2.94 Å and 4 Cu (2 at 3.01 and 2 at 3.03 Å)", "Al": "8 Pd (2 at 2.54, 4 at 2.58 and 2 at 2.60 Å) and 4 Cu (2 at 2.94 and 2 at 2.98 Å)"}, "shortest_distances_of_other_pairs_Å": {"Al–Al": 3.11}, "lowest_mixture_of_other_formulas": [{"formula": "Pd4Cu3Al", "space_group": "I4/mmm", "share_of_atoms": 0.667, "formation_energy_eV_per_atom": -0.424, "structure_is_from": "Alexandria"}, {"formula": "Pd2CuAl", "space_group": "I4/mmm", "share_of_atoms": 0.333, "formation_energy_eV_per_atom": -0.64, "structure_is_from": "OQMD"}], "energy_above_that_mixture_meV_per_atom": 8}, "structure": {"cell": {"a": 4.273, "b": 12.813, "c": 5.882}, "sites": [["Pd", "4k", 0, 0, 0.2498], ["Pd", "8n", 0, 0.3308, 0.2542], ["Cu", "2b", 0.5, 0, 0], ["Cu", "2c", 0.5, 0, 0.5], ["Cu", "4i", 0, 0.166, 0], ["Al", "4j", 0, 0.1621, 0.5]], "relaxed_in": "r²SCAN", "before_relaxation": {"source": "a calculated one from the Alexandria database", "space_group": "Cmmm", "cell": {"a": 4.172, "b": 12.535, "c": 6.387}, "sites": [["Pd", "4k", 0, 0, 0.2496], ["Pd", "8n", 0, 0.3308, 0.2591], ["Cu", "2b", 0.5, 0, 0], ["Cu", "2c", 0.5, 0, 0.5], ["Cu", "4i", 0, 0.1672, 0], ["Al", "4j", 0, 0.1599, 0.5]]}}, "notes_on_the_results": {"notes": ["No lower state came from starting with parallel spins."]}, "run_times": {"relaxation_and_ground_state": ["The learned potential PET-MAD, first guess at the structure, which DFT may not use (12 atoms): 9 s on 4 vCPUs (AMD EPYC).", "r²SCAN single point, 5 runs (12 atoms): from 7 s (192 k-points, light settings) to 27 s (540 k-points) on 4 vCPUs (AMD EPYC), summing to 75 s.", "r²SCAN relaxation (12 atoms, 216 k-points, 7 steps): 8 s on 16 vCPUs (AMD EPYC).", "r²SCAN single point with band energies (12 atoms, 270 k-points, bands at 238 k-points): 16 s on 16 vCPUs (AMD EPYC).", "Together these used 12 vCPU-minutes."]}}